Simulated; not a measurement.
{"formula": "ZnSiAsP", "space_group": "Cc", "property": "point defect", "of": {"defect": "C on P's site"}, "method": {"name": "HSE06 supercell at one k-point, with the atoms held where r²SCAN left them after a search in PBEsol, and corrected for its size", "program": "VASP 6.6.1, with our DFT code for the band gap and the permittivities, and pydefect 0.10.1 for the correction"}, "notes": ["Charges from +1 to −1 were calculated, in a supercell of 48 atoms whose images lie 10.2 Å apart. There, at one mean-value k-point, away from Γ, VASP relaxed nine defect structures with PBEsol, and then, with r²SCAN, the best at each charge that the defect held. A relaxation stops, often at its first step in the second functional, once it is predicted to gain under 4 meV more in the first or 8 meV in the second, and that gain is counted. One that runs out of steps may have up to 50 meV left. The size correction (after Kumagai and Oba) uses a static permittivity of 11.8 to 12.0 by axis.", "Only the nearest neighbours are listed, so longer bonds may be left out.", "A shallow level's depth isn't the hybrid's own, since the model takes its mass and permittivity from the study in r²SCAN.", "The remaining notes are on the crystal's structure and ground state.", "The gap in r²SCAN is typically 20 to 30% too narrow, by our tests."], "caution": "Some of these results are doubtful; see the notes after them.", "values": {"host_band_gap_eV": 1.81, "stable_charges": [0, -1], "transition_levels": [{"charges": "0/-1", "above_valence_band_eV": 0.03, "below_conduction_band_eV": 1.78, "kind": "shallow acceptor"}]}, "structure": {"cell": {"a": 7.771, "b": 7.766, "c": 6.576, "beta": 125.75}, "sites": [["Zn", "4a", 0, 0.1338, 0], ["Si", "4a", 0.0137, 0.3803, 0.4998], ["As", "4a", 0.1403, 0.1307, 0.7499], ["P", "4a", 0.1256, 0.3842, 0.2502]], "relaxed_in": "r²SCAN", "starting_structure": "a calculated one from the Open Quantum Materials Database"}, "ground_state": {"method": "r²SCAN", "program": "our DFT code", "energy_above_hull_meV_per_atom": 4, "magnetic_order": "none"}, "notes_on_the_results": {"notes": ["VASP then ran HSE06 on two of the defect's structures and on the perfect cell, with the atoms held. Those are the states that were stable in r²SCAN or might become so, and the hybrid hasn't tested any other charge. The valence-band top is the perfect cell's highest level, moved by r²SCAN's step from its k-point to the true top, and the gap of 1.8 eV is HSE06's by our DFT code.", "As the Fermi level rises through the gap, the defect's charge goes from 0 to −1. (0/−1) is shallow: no deeper state of its hole was found, and a hydrogen-like model with a calculated band mass of 0.34 free-electron masses binds it by roughly 0.032 eV. No positive state was found to be stable in the gap.", "Counting from the valence-band top, the study from r²SCAN's energies, in the same gap, has (0/−1) shallow, about 0.032 eV from the valence-band top by a hydrogen-like model.", "At a charge of −1, it has 2 Si at 1.86 Å and 2 Zn at 2.08 Å, where P had 2 Si at 2.26 Å and 2 Zn at 2.36 Å.", "In HSE06 some of the charge is in a band at a charge of 0, so that state is left out.", "These further numbers aren't settled. A state at a charge of 0 isn't counted, since some of the charge is in a band. If it is counted, then by HSE06's own states, at 0 and −1, (0/−1) lies 0.05 eV above the valence-band top. The energy of so spread a hole depends on the cell. At its one k-point, the perfect crystal's highest filled level lies 0.27 eV below the valence-band top, and the hole gains up to 0.14 eV by exchange with itself."], "on_the_method": {"known_error": "Only two deep acceptors' levels were checked, which were 0.06 and 0.13 eV deeper than measured."}}, "run_times": {"this_property": ["Our DFT code, r²SCAN single point (8 atoms, 60 k-points): 10 s on 4 vCPUs (AMD EPYC).", "Our DFT code, HSE06 single point with band energies (8 atoms, 100 k-points, bands at 3 k-points): 83 s on 16 vCPUs (AMD EPYC).", "Our DFT code, r²SCAN single point with band energies (8 atoms, 128 k-points, bands at 4 k-points): 17 s on 4 vCPUs (AMD EPYC).", "Our DFT code, r²SCAN DFPT Γ-point phonons, permittivity and Born charges with their ground state (8 atoms, 128 k-points, 432-point k-mesh for the density and further k-points of its own for the field's response): 75 s on 16 vCPUs (AMD EPYC).", "pydefect, finite-size charge corrections, 9 runs: 2 to 3 s each on 4 vCPUs (AMD EPYC), summing to 20 s.", "Its runs, timed or not, include those on the perfect crystal, and the semilocal search for the defect's structures."]}}